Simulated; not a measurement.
{"formula": "Mn8O10Cl3", "space_group": "P1", "property": "effective masses", "method": {"name": "r²SCAN+U without spin–orbit coupling or phonons, as the bare bands' conductivity masses, averaged over each edge's carriers at 300 K", "program": "The DFT code and BoltzTraP2 26.3.1"}, "notes": ["A carrier's mass is the harmonic mean over directions.", "The distance to the next band is the least at one k-point, among the states within 0.1 eV of the edge.", "The moments are held in their order, which a real crystal may have lost at 300 K. Another order, even of nearly the same energy, can halve or double a heavy mass.", "Values are capped at 50 mₑ. A heavier mass is only rough, and the interpolation's noise can make it far too light.", "These masses can depend strongly on the U, and with the same U two codes differed by a quarter in one of our tests. Real carriers in such a crystal may hop as small polarons, which are left out.", "The remaining notes are on the crystal's structure and ground state.", "In our tests on oxides of divalent Mn or Ni, the gap in r²SCAN with a U was mostly too narrow, by up to 1.8 eV.", "r²SCAN+U can choose the wrong magnetic order, or give one to a crystal that really has none.", "With a U, an order of the d orbitals can distort a crystal far more than it really does."], "caution": "Some of these results are doubtful; see the notes after them.", "values": {"electron_mass_mₑ": 6.6, "electron_masses_by_direction_mₑ": {"at 14° from c": 3.1, "at 16° from [011]": 8.0, "normal to the bc plane": "over 50"}, "electron_density_of_states_mass_mₑ": 7.3, "effective_density_of_conduction_states_at_300_K_per_cm3": 4.9e+20, "distance_to_the_next_conduction_band_of_its_spin_eV": 0.01, "hole_mass_mₑ": 37, "hole_masses_by_direction_mₑ": {"at 4° from c": 14, "at 26° from b": "over 50", "normal to the bc plane": "over 50"}, "hole_density_of_states_mass_mₑ": 11, "effective_density_of_valence_states_at_300_K_per_cm3": 9.5e+20, "distance_to_the_next_valence_band_of_its_spin_eV": 0.02}, "structure": {"cell": {"a": 9.276, "b": 9.276, "c": 9.281, "alpha": 119.69, "beta": 90.46, "gamma": 119.71}, "sites": [["Mn", "1a", 0, 0, 0], ["Mn", "1a", 0.0002, 0.2967, 0.2957], ["Mn", "1a", 0.0004, 0.6486, 0.647], ["Mn", "1a", 0.0042, 0.9997, 0.6421], ["Mn", "1a", 0.0067, 0.2964, 0.6405], ["Mn", "1a", 0.2505, 0.1484, 0.3971], ["Mn", "1a", 0.3472, 0.0001, 0.0048], ["Mn", "1a", 0.3518, 0.0018, 0.6479], ["Mn", "1a", 0.3583, 0.6603, 0.6522], ["Mn", "1a", 0.4979, 0.647, 0.1468], ["Mn", "1a", 0.6432, 0.2971, 0.3002], ["Mn", "1a", 0.6482, 0.2955, 0.6461], ["Mn", "1a", 0.6537, 0.6593, 0.6524], ["Mn", "1a", 0.7504, 0.1483, 0.8972], ["Mn", "1a", 0.9942, 0.6388, 0.2905], ["Mn", "1a", 0.9949, 0.6356, 0.9929], ["O", "1a", 0.0877, 0.8222, 0.2337], ["O", "1a", 0.0957, 0.8438, 0.949], ["O", "1a", 0.0973, 0.1497, 0.2448], ["O", "1a", 0.1005, 0.8446, 0.5409], ["O", "1a", 0.1033, 0.1468, 0.5438], ["O", "1a", 0.1073, 0.4536, 0.5463], ["O", "1a", 0.3016, 0.8559, 0.7536], ["O", "1a", 0.3979, 0.1488, 0.2509], ["O", "1a", 0.404, 0.1496, 0.551], ["O", "1a", 0.4131, 0.4744, 0.5596], ["O", "1a", 0.588, 0.1482, 0.0598], ["O", "1a", 0.5961, 0.1485, 0.7439], ["O", "1a", 0.6035, 0.8554, 0.7506], ["O", "1a", 0.6992, 0.4534, 0.5521], ["O", "1a", 0.8948, 0.442, 0.3452], ["O", "1a", 0.8964, 0.4416, 0.0451], ["O", "1a", 0.8997, 0.4412, 0.7413], ["O", "1a", 0.9037, 0.1486, 0.0517], ["O", "1a", 0.9051, 0.8556, 0.7488], ["O", "1a", 0.9139, 0.1496, 0.7349], ["Cl", "1a", 0.3037, 0.6478, 0.9505], ["Cl", "1a", 0.3054, 0.2566, 0.9533], ["Cl", "1a", 0.3054, 0.6509, 0.3457], ["Cl", "1a", 0.6967, 0.0419, 0.3442], ["Cl", "1a", 0.6975, 0.6488, 0.9501], ["Cl", "1a", 0.6987, 0.6506, 0.3445]], "relaxed_in": "r²SCAN+U (U = 1.7 eV on Mn)", "starting_structure": "a measured one from the Crystallography Open Database"}, "ground_state": {"method": "r²SCAN+U", "program": "dft", "energy_above_hull_meV_per_atom": 0, "magnetic_order": "antiferromagnetic"}, "notes_on_the_results": {"notes": ["Electrons: 3.06 mₑ at 14° from c, 8.03 at 16° from [011] and over 960 normal to the bc plane, with a harmonic mean of 6.62. Their density-of-states mass, with all bands and valleys, is 7.27 mₑ. At the edge's own wavevector, the next band of its spin lies 0.15 eV higher. Among the states within 0.1 eV of the edge, that vertical distance falls to about 0.01 eV.", "Holes: 14.2 mₑ at 4° from c, 90 at 26° from b and 6500 normal to the bc plane, with a harmonic mean of 36.8. Their density-of-states mass, with all bands and valleys, is 11.3 mₑ. At the edge's own wavevector, the next band of its spin lies 0.09 eV lower. Among the states within 0.1 eV of the edge, that vertical distance falls to about 0.02 eV.", "The gap of these bands, 1.14 eV, is well under HSE06's, 2.51, but HSE06 can overstate the gaps of such compounds, so either may be the nearer.", "The magnetic cell is twice as large as the crystal's primitive cell. That folds the bands, so the next band can be the same one, brought from another wavevector.", "The remaining notes are on the crystal's structure and ground state.", "The crystal's structure is within 0.1 Å of space group I422.", "The crystal's relaxation began in space group I4/mmm with 42 atoms in the primitive cell, and didn't keep that symmetry."], "on_the_method": {"known_error": "We have no test on magnets or on bands as narrow as its electrons' and holes', whose masses depend strongly on the functional and the U, and whose real carriers often hop as small polarons."}}, "run_times": {"this_property": ["r²SCAN+U single point with band energies, 10 runs (84 atoms, 32 k-points, spin-polarised): from 6.3 min (bands at 31 k-points) to 18 min (bands at 108 k-points) on 16 vCPUs (AMD EPYC), summing to 2.4 h.", "BoltzTraP2, band interpolation and Boltzmann transport (84 atoms, 14 bands, 370 irreducible k-points): 5 s on 4 vCPUs (AMD EPYC).", "Together these used 38 vCPU-hours."]}}